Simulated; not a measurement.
{"formula": "Li2NiMn(PO4)2", "space_group": "P2_1/m", "property": "relaxed structure and formation energy", "method": {"name": "r²SCAN+U (U = 2.4 eV on Ni and 1.7 eV on Mn)", "program": "dft", "known_error": "On oxides and halides with a U in our tests, it missed measured formation enthalpies by 0.03 eV per atom and volumes by 1% on average. Its competing phases and elements may have used any of our builds. Put on one zero, their energies agreed within 0.13 meV per atom in nine of ten, but about one magnetic run in fifty ended in another state."}, "notes": ["A learned potential took the relaxation's first steps, and DFT finished it. No distortion of lower symmetry was looked for, except any that an order of spins or orbitals brings, so the crystal may be unstable against one.", "The hull is built from a list of measured and predicted phases of these elements, in the same method. Most of those were relaxed by a learned potential and then loosely by DFT, which in a few left the potential's cell as it was.", "The energies of the metals with a U, and of O₂, F₂ and Cl₂, each have a shift that is fitted to measured formation enthalpies.", "A label such as Li1 counts that element's sites, in the structure's order.", "The formation energy is relative to bcc Li, Ni's fitted energy, Mn's fitted energy, black P (measured enthalpies usually start from red P or else from white P, which lies higher) and O₂'s fitted energy.", "Our list of phases has no other structure of this formula, so none was compared.", "The relaxed crystal is itself among the listed phases, one from the Materials Project.", "In our tests on oxides, the gap in r²SCAN with a U missed measured ones by 0.5 eV on average, and was about as often too wide as too narrow.", "r²SCAN+U can choose the wrong magnetic order, or give one to a crystal that really has none."], "structure": {"cell": {"a": 4.706, "b": 5.978, "c": 10.249, "beta": 89.97}, "sites": [["Li", "2a", 0, 0, 0], ["Li", "2d", 0.5, 0, 0.5], ["Ni", "2e", 0.022, 0.25, 0.7201], ["Mn", "2e", 0.4783, 0.25, 0.2238], ["P", "2e", 0.5924, 0.25, 0.9018], ["P", "2e", 0.9177, 0.25, 0.4132], ["O", "2e", 0.2407, 0.25, 0.4103], ["O", "2e", 0.2684, 0.25, 0.8949], ["O", "2e", 0.7066, 0.25, 0.0426], ["O", "2e", 0.7911, 0.25, 0.5523], ["O", "4f", 0.2158, 0.5442, 0.658], ["O", "4f", 0.2663, 0.5465, 0.1673]], "relaxed_in": "r²SCAN+U (U = 2.4 eV on Ni and 1.7 eV on Mn)", "before_relaxation": {"source": "a calculated one from the Materials Project", "space_group": "P2_1/m", "cell": {"a": 4.765, "b": 6.052, "c": 10.372, "beta": 90.08}, "sites": [["Li", "2a", 0, 0, 0], ["Li", "2d", 0.5, 0, 0.5], ["Ni", "2e", 0.0181, 0.25, 0.7203], ["Mn", "2e", 0.4812, 0.25, 0.2236], ["P", "2e", 0.59, 0.25, 0.9018], ["P", "2e", 0.9202, 0.25, 0.4119], ["O", "2e", 0.2422, 0.25, 0.4092], ["O", "2e", 0.267, 0.25, 0.895], ["O", "2e", 0.7051, 0.25, 0.042], ["O", "2e", 0.7942, 0.25, 0.5505], ["O", "4f", 0.2126, 0.5448, 0.6595], ["O", "4f", 0.2695, 0.5473, 0.1675]]}}, "values": {"formation_energy_eV_per_atom": -2.394, "energy_above_hull_meV_per_atom": 4, "band_gap_eV": 3.11, "gap_is_direct": false, "least_direct_gap_eV": 3.14, "density_g_per_cm3": 3.66, "volume_Å3_per_atom": 10.3, "magnetic_order": "antiferromagnetic", "kind_of_order_is_decided_in_this_method": true, "net_moment_μB_per_formula_unit": 0.0, "dimensions_of_bonding": 3, "is_polar": false, "nearest_neighbours_Å": {"P–O": 1.52, "Ni–O": 2.03, "Li–O": 2.08, "Mn–O": 2.12}, "neighbours": {"Li1": "6 O (2 at 2.08, 2 at 2.14 and 2 at 2.23 Å) [LiO₆ octahedron, angles 72 to 108°]", "Li2": "6 O (2 at 2.10, 2 at 2.12 and 2 at 2.14 Å) [LiO₆ octahedron, angles 72 to 108°]", "Ni": "6 O at 2.03 to 2.16 Å [NiO₆ octahedron, angles 69 to 115°]", "Mn": "6 O at 2.12 to 2.25 Å [MnO₆ octahedron, angles 66 to 114°]", "P1 and P2": "4 O at 1.52 to 1.56 Å", "O1 and O3": "1 P at 1.52 to 1.54 Å, 2 Li at 2.08 to 2.14 Å and 1 Mn at 2.14 to 2.21 Å", "O2 and O4": "1 P at 1.53 to 1.54 Å, 1 Ni at 2.03 to 2.13 Å and 2 Li at 2.10 to 2.23 Å", "O5 and O6": "1 P at 1.56 Å, 1 Ni at 2.08 to 2.16 Å, 1 Li at 2.12 to 2.14 Å and 1 Mn at 2.12 to 2.25 Å"}, "shortest_distances_of_other_pairs_Å": {"Li–Li": 2.99, "Li–Mn": 3.2, "Li–Ni": 3.24, "Ni–Mn": 3.85}, "lowest_mixture_of_other_formulas": [{"formula": "LiMnPO4", "space_group": "Pnma", "share_of_atoms": 0.5, "formation_energy_eV_per_atom": -2.533, "structure_is_from": "the Materials Project"}, {"formula": "LiNiPO4", "space_group": "Cmcm", "share_of_atoms": 0.5, "formation_energy_eV_per_atom": -2.263, "structure_is_from": "the Materials Project"}], "energy_above_that_mixture_meV_per_atom": 4}, "notes_on_the_results": {"notes": ["Through its 6 O, Li1 shares edges with 2 Li, 2 Ni and 2 P, and corners with 4 Mn and 2 P. Through its 6 O, Li2 shares edges with 2 Li, 2 Mn and 2 P, and corners with 4 Ni and 2 P. Through its 6 O, Ni shares edges with 2 Li and 1 P, and corners with 4 Li, 4 Mn and 4 P. Through its 6 O, Mn shares edges with 2 Li and 1 P, and corners with 4 Li, 4 Ni and 4 P. Through its 4 O, P1 shares edges with 2 Li and 1 Ni, and corners with 2 Li, 1 Ni and 3 Mn. Through its 4 O, P2 shares edges with 2 Li and 1 Mn, and corners with 2 Li, 3 Ni and 1 Mn.", "Occupations of the d shells' natural orbitals, out of 1 for each spin, with U = 1.7 eV on Mn and 2.4 eV on Ni: Ni, majority 1.00 × 5 and minority 1.00 × 3, 0.12, 0.11; Mn, majority 1.00 × 3, 0.99 × 2 and minority 0.08 × 2, 0.03, 0.02 × 2.", "The band gap is indirect, from the zone-boundary point k = (0.5, 0, 0) to the zone-boundary point k = (0.5, 0.5, 0). The least direct gap lies at the zone-boundary point k = (0.5, 0.5, 0). Here k is in the reciprocal axes of the conventional cell."]}, "run_times": {"relaxation_and_ground_state": ["The learned potential PET-OMat, first guess at the structure, which DFT may not use (28 atoms): 18 s on 4 vCPUs (AMD EPYC).", "r²SCAN+U single point, 6 runs (spin-polarised): from 20 s (28 atoms, 36 k-points) to 44 s (28 atoms, 140 k-points) on 4 vCPUs, summing to 3.0 min.", "r²SCAN+U single point, 26 runs (spin-polarised, light settings): from 6 s (28 atoms, 36 k-points) to 22 s (56 atoms, 16 k-points) on 16 vCPUs (Intel Xeon), summing to 5.0 min.", "r²SCAN+U single point, 2 runs (28 atoms, 140 k-points, spin-polarised): 3 to 4 s each on one H100 GPU.", "r²SCAN+U relaxation (28 atoms, 36 k-points, spin-polarised, 5 steps): 62 s on 4 vCPUs (Intel Xeon 6975P-C).", "r²SCAN+U single point with band energies (28 atoms, 140 k-points, bands at 95 k-points, spin-polarised): 5 s on one H100 GPU.", "r²SCAN+U single point with band energies (28 atoms, 140 k-points, bands at 36 k-points, spin-polarised): 4.0 min on 4 vCPUs (Intel Xeon Platinum 8488C).", "Together these used 1.9 vCPU-hours and 13 s of an H100."]}}